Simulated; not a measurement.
{"material": "amorphous Zr₅₁Ga₂₆W₂₃ oxide", "family": "optical oxide films and glasses", "design": {"base": "Zr", "second": "Ga", "second_percent": 26, "third": "W", "third_percent": 23, "fourth": null, "fourth_percent": 0}, "nominal_atomic_percent": {"Ga": 8.39, "O": 67.74, "W": 7.42, "Zr": 16.45}, "method": "One cell of this glass, which learned potentials quenched from the melt and DFT then relaxed. One cell's values scatter about the glass's. Springs kept the hot anions from pairing. So fast a quench leaves more disorder than a real glass has, and the composition may really crystallise or unmix. VASP then calculated the cells in r²SCAN+rVV10 at one k-point, without spin. A cell counts as relaxed if no force is over 0.15 eV/Å. A learned potential proposes how the ions follow a strain or a field, and directions in which it slides are pinned. That can leave one cell's modulus a fifth too high. The moduli are Voigt's averages, an upper bound. Neighbours are counted within 1.32 times the cation's usual distance to its three nearest anions, and their means are over the cations. The mean bond length averages each kind of bond's median. The formation energy is from the elements' crystals and molecules, whose runs had their own cutoff and k-meshes, with no correction. The electrons' responses are plain r²SCAN's. The spectrum is of independent electrons on a finer mesh, with the empty bands raised by HSE06's shift. Tauc's line is fitted where α is 30,000 to 200,000 per cm, and no gap is given where it ends well below the cells' lowest transitions. The index is at 633 nm, from ε∞ in a finite field, with that spectrum's dispersion.", "check_against_measurements": {"summary": "Against measurements on dense films and bulk glasses of oxides and oxynitrides, this method's mean error, and its root-mean-square error in a change, were: density 1% low and 5% (45 cases); Young's modulus 18% low and 21% (29 cases); index 1% high and 3% (34 cases); dielectric constant κ 3% low and 37% (76 cases); Tauc gap 13% low and 23% (31 cases, and 1 with no value). Over amorphous materials of all sorts, they were 1% high and 2% for 50 bond lengths, and 1% high and 13% for 53 coordination numbers. No formation energy or thermal conductivity was compared.", "properties": {"density": {"bar": "met", "least_change_taken_as_resolved": "12%"}, "Young's modulus": {"bar": "missed, with an error in a change of 21% (23% among films), against a bar of 11% and 64% for predicting no change", "least_change_taken_as_resolved": "26%"}, "refractive index": {"bar": "missed, with an error in a change of 4.1% among films, against a bar of 3.5% and 19% for predicting no change", "least_change_taken_as_resolved": "7%"}, "dielectric constant κ": {"bar": "missed, with an error in a change of 37% (45% among films), against a bar of 15% and 90% for predicting no change", "least_change_taken_as_resolved": "57%"}, "Tauc gap": {"bar": "missed, with an error in a change of 23%, against a bar of 9% and 39% for predicting no change", "least_change_taken_as_resolved": "26%"}, "mean bond length": {"bar": "missed, with an error in a change of 2.7% among films, against a bar of 2% and 22% for predicting no change", "least_change_taken_as_resolved": "4%"}, "mean coordination number": {"bar": "missed, with an error in a change of 13% (15% among films), against a bar of 10% and 69% for predicting no change", "least_change_taken_as_resolved": "17%"}}}, "known_limit": "In the comparison with measurements, five of nine films with much La or Zr had a calculated κ of 1.6 to 1.8 times the measured one, though two of LaLuO₃ had a third too little. So a rise in κ that comes from adding either may not be real.", "atoms_in_the_cell": {"Ga": 8, "O": 65, "W": 7, "Zr": 16}, "density_g_per_cm3": 5.402, "youngs_modulus_gpa": 89.797, "mean_coordination": 5.645, "mean_bond_length_angstrom": 2.023, "formation_energy_ev_per_atom": -2.878, "static_dielectric_constant": 14.13, "refractive_index": 2.0, "tauc_gap_ev": 4.283, "bulk_modulus_gpa": 79.062, "shear_modulus_gpa": 34.255, "electronic_dielectric_constant": 3.847, "hse06_gap_between_levels_at_gamma_ev": 3.708, "failures": [], "structure_from_the_learned_potential": {"cubic_cell_side_angstrom": 11.027, "positions_angstrom": {"Ga": [[7.73, 10.515, 7.157], [5.236, 0.811, 8.861], [6.007, 8.02, 2.499], [9.74, 8.675, 8.398], [6.541, 10.368, 4.312], [5.744, 10.551, 0.649], [7.226, 2.683, 8.323], [5.954, 3.872, 5.628]], "O": [[8.903, 7.547, 9.777], [3.966, 1.576, 3.325], [1.058, 5.771, 10.731], [2.274, 0.362, 10.461], [5.327, 7.064, 6.931], [2.092, 5.051, 2.085], [7.351, 6.689, 2.037], [1.756, 8.716, 10.937], [10.146, 7.325, 2.41], [1.044, 10.829, 1.972], [10.763, 0.831, 9.532], [6.39, 8.722, 0.854], [2.939, 9.684, 8.24], [1.336, 2.166, 3.649], [8.651, 5.324, 11.011], [1.435, 2.561, 8.671], [10.333, 0.936, 4.475], [6.188, 2.127, 4.583], [10.682, 3.747, 10.474], [0.056, 5.761, 5.859], [5.937, 5.304, 10.438], [3.609, 7.204, 9.005], [8.566, 2.48, 9.727], [3.902, 4.206, 9.338], [6.15, 7.537, 9.284], [4.929, 10.741, 5.217], [6.987, 3.209, 0.961], [7.775, 4.01, 5.136], [0.082, 3.218, 1.764], [8.76, 2.736, 7.128], [7.882, 0.073, 5.351], [7.954, 6.133, 7.264], [5.225, 10.254, 9.763], [9.829, 9.705, 0.174], [8.525, 2.101, 2.89], [4.506, 7.074, 2.389], [1.62, 3.6, 6.117], [10.266, 3.327, 5.149], [5.233, 5.162, 4.603], [6.125, 4.085, 7.507], [10.192, 4.651, 8.125], [9.729, 1.324, 0.8], [11.021, 7.197, 8.524], [1.96, 7.527, 6.727], [4.267, 2.859, 6.014], [4.793, 3.826, 2.053], [7.457, 0.132, 0.007], [6.619, 8.522, 4.174], [6.663, 0.984, 7.658], [8.747, 10.387, 8.748], [2.414, 0.964, 5.611], [0.234, 1.297, 6.931], [8.634, 6.547, 4.779], [5.827, 2.388, 9.576], [2.635, 3.221, 0.25], [5.076, 1.395, 0.81], [9.241, 4.671, 2.555], [3.876, 10.006, 1.35], [3.206, 5.224, 7.148], [6.265, 9.378, 7.005], [2.486, 6.006, 4.451], [3.595, 1.233, 8.134], [6.347, 11.007, 2.611], [0.411, 9.647, 8.378], [8.731, 8.773, 6.834]], "W": [[8.878, 6.328, 2.987], [2.234, 10.212, 0.739], [1.294, 4.225, 0.738], [4.097, 1.286, 5.025], [0.676, 2.2, 5.334], [1.842, 5.896, 6.064], [9.157, 0.074, 10.487]], "Zr": [[1.543, 0.334, 8.435], [3.073, 3.205, 7.816], [7.256, 6.971, 10.812], [8.941, 3.347, 0.76], [9.188, 4.932, 6.319], [4.012, 5.376, 3.113], [8.451, 2.05, 4.891], [10.787, 1.337, 2.561], [5.105, 5.734, 8.538], [4.838, 8.777, 8.315], [10.336, 2.628, 8.621], [10.226, 5.796, 9.78], [1.778, 8.087, 8.834], [4.974, 3.473, 11.023], [6.109, 2.052, 2.424], [7.141, 7.608, 6.187]]}}, "structure_relaxed_by_dft": {"cubic_cell_side_angstrom": 11.012, "positions_angstrom": {"Ga": [[7.762, 10.509, 7.155], [5.248, 0.817, 8.863], [5.988, 8.015, 2.502], [9.738, 8.676, 8.404], [6.509, 10.362, 4.337], [5.804, 10.534, 0.647], [7.222, 2.685, 8.323], [5.895, 3.886, 5.603]], "O": [[8.908, 7.547, 9.793], [3.905, 1.494, 3.335], [1.085, 5.734, 10.695], [2.347, 0.308, 10.394], [5.317, 7.081, 6.907], [2.122, 5.038, 2.051], [7.247, 6.575, 2.077], [1.813, 8.621, 10.857], [10.008, 7.316, 2.36], [1.237, 10.694, 1.979], [10.801, 0.857, 9.578], [6.467, 8.69, 0.862], [2.962, 9.698, 8.176], [1.426, 2.185, 3.71], [8.626, 5.31, 0.016], [1.445, 2.547, 8.635], [10.309, 0.997, 4.33], [6.087, 2.125, 4.621], [10.654, 3.742, 10.519], [0.005, 5.767, 5.866], [5.917, 5.318, 10.423], [3.618, 7.217, 8.952], [8.576, 2.403, 9.766], [3.881, 4.243, 9.33], [6.169, 7.538, 9.258], [4.905, 10.753, 5.267], [6.918, 3.232, 0.912], [7.728, 4.013, 5.146], [0.19, 3.145, 1.781], [8.742, 2.795, 7.163], [7.879, 0.109, 5.338], [7.896, 6.106, 7.276], [5.257, 10.233, 9.746], [9.922, 9.715, 0.188], [8.2, 2.184, 2.861], [4.454, 7.107, 2.364], [1.545, 3.627, 6.124], [10.2, 3.334, 5.12], [5.247, 5.236, 4.585], [6.035, 4.064, 7.489], [10.184, 4.662, 8.164], [9.729, 1.308, 0.932], [0.003, 7.194, 8.521], [1.944, 7.548, 6.657], [4.151, 2.934, 5.936], [4.753, 3.81, 2.072], [7.506, 0.129, 0.051], [6.605, 8.508, 4.186], [6.683, 0.981, 7.658], [8.769, 10.393, 8.77], [2.339, 0.947, 5.719], [0.128, 1.311, 6.921], [8.599, 6.522, 4.779], [5.823, 2.41, 9.558], [2.656, 3.158, 0.226], [5.065, 1.38, 0.788], [9.277, 4.609, 2.569], [3.991, 9.881, 1.269], [3.138, 5.247, 7.155], [6.286, 9.378, 6.969], [2.444, 5.988, 4.414], [3.635, 1.256, 8.081], [6.29, 10.975, 2.627], [0.427, 9.666, 8.332], [8.733, 8.766, 6.829]], "W": [[8.809, 6.257, 2.985], [2.352, 10.105, 0.658], [1.323, 4.183, 0.721], [4.025, 1.286, 5.051], [0.629, 2.216, 5.351], [1.8, 5.895, 6.037], [9.212, 0.102, 10.506]], "Zr": [[1.575, 0.351, 8.362], [3.088, 3.231, 7.807], [7.242, 6.96, 10.814], [8.871, 3.316, 0.822], [9.154, 4.916, 6.353], [4.0, 5.401, 3.103], [8.384, 2.076, 4.807], [0.038, 1.234, 2.497], [5.115, 5.752, 8.519], [4.865, 8.783, 8.28], [10.324, 2.648, 8.649], [10.223, 5.808, 9.816], [1.794, 8.087, 8.744], [4.954, 3.487, 11.007], [6.046, 2.059, 2.43], [7.14, 7.597, 6.164]]}}, "run_times": ["melt and quench on the learned potential PET-MAD-S 1.6 (with VASP's single points, to correct its pressure), 6 runs (96 to 100 atoms): 4,839 to 6,131 s each on 4 vCPUs (AMD EPYC, Intel Xeon).", "r²SCAN+rVV10 relaxation in VASP, 6 runs (96 to 100 atoms): 817 to 3,937 s each on 16 vCPUs (AMD EPYC).", "r²SCAN response to a field in VASP, 4 runs (96 to 100 atoms): 1,452 to 2,703 s each on 16 vCPUs (AMD EPYC, Intel Xeon).", "r²SCAN response to a field in VASP (again, by damped steps, as the Born charges had missed their sum rule), 2 runs (96 atoms): 2,038 to 3,277 s each on 16 vCPUs (AMD EPYC, Intel Xeon).", "r²SCAN+rVV10 force constants in VASP, 4 runs (96 to 100 atoms): 508 to 1,085 s each on 16 vCPUs (AMD EPYC, Intel Xeon).", "r²SCAN+rVV10 elastic constants in VASP, 6 runs (96 to 100 atoms): 1,430 to 2,156 s each on 16 vCPUs (AMD EPYC, Intel Xeon).", "HSE06 levels in VASP, 4 runs (96 to 100 atoms): 153 to 321 s each on 16 vCPUs (AMD EPYC, Intel Xeon).", "r²SCAN optical spectrum in VASP, 4 runs (96 to 100 atoms): 593 to 1,074 s each on 16 vCPUs (AMD EPYC)."]}